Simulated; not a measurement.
{"formula": "Ir2InGa2", "space_group": "I4/mmm", "property": "Bader charges", "method": {"name": "r²SCAN, with Bader's analysis of the density", "program": "our DFT code", "known_error": "In our tests on over 100 crystals, our DFT code's and VASP's mean charges of an element differed by 0.01 e in the median, and by about 0.3 e at most, in perchlorates, where our DFT code's match a calculation with all the electrons."}, "notes": ["A Bader charge is not an oxidation state: in a salt it's usually smaller, and in an alloy it also counts how the atoms share the space.", "Our own script averages the atoms' charges, and gives any maximum of the density on a bond between two like atoms of a non-metal or metalloid to those atoms.", "Electrons between the atoms, as in an electride, count as an atom's unless the density has a maximum there.", "The values leave out spin–orbit coupling."], "values": {"mean_charges_e": {"Ir": -1.04, "In": 0.83, "Ga": 0.63}, "mean_basin_volumes_Å3": {"Ir": 21.3, "In": 16.6, "Ga": 11.9}}, "structure": {"cell": {"a": 3.66, "c": 12.393}, "sites": [["Ir", "4e", 0, 0, 0.3919], ["In", "2a", 0, 0, 0], ["Ga", "4d", 0, 0.5, 0.25]], "relaxed_in": "r²SCAN", "starting_structure": "a calculated one from the Alexandria database"}, "ground_state": {"method": "r²SCAN", "program": "our DFT code", "energy_above_hull_meV_per_atom": 94, "magnetic_order": "none"}, "run_times": {"this_property": ["Our DFT code, r²SCAN single point with Bader charges (5 atoms, 1,125 k-points): 19 s on 4 vCPUs (Intel Xeon)."]}}